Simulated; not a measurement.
{"formula": "Pt4CuZn8", "space_group": "Pmm2", "property": "orbital make-up of the electronic states", "method": {"name": "r²SCAN, with Löwdin's projections of the states", "program": "our DFT code", "known_error": "In our tests on 61 crystals, our DFT code and VASP agreed within 0.05 eV on a centre and 1 point on a share nine times in ten, but another choice of orbitals often changes a share by 10 to 60% of itself, and typically moves a centre by 0.1 eV, or by 0.3 for an early metal's d and 0.7 for a metal's p."}, "notes": ["Our DFT code projects the states on free atoms' orbitals, made orthogonal by Löwdin's method, and our own script averages over energy, so counts and shares are approximate.", "A shell's centre is the mean energy of the middle 80% of its filled states, over all its element's atoms, and its marks are the means around their 10% and 90% points. Its count includes its share of the bonds, so a formally empty shell has one too.", "In our tests against measurement (in arXiv:1505.05245 and arXiv:2007.11150), r²SCAN put the d states of Zn and Cd 1.6 to 3.2 eV too high.", "Energies are from the Fermi level, and states are counted down to −12 eV, or −17 for Zn 3d. A shell may have gaps between its marks, so its centre is a mean and needn't be a level. Weight in a distant band can pull a mark far out, and the centre too.", "Densities of states are of both spins, and are converged to about 5%, except beside narrow peaks and in dips. Those at the Fermi level are averaged over about 0.1 eV, so beside a steep edge they take in its tail.", "These states are calculated without spin–orbit coupling, which would split Pt 5d."], "caution": "Some of these results are doubtful; see the notes after them.", "structure": {"cell": {"a": 2.776, "b": 4.277, "c": 15.751}, "sites": [["Pt", "1a", 0, 0, 0], ["Pt", "1b", 0, 0.5, 0.1909], ["Pt", "1c", 0.5, 0, 0.4339], ["Pt", "1d", 0.5, 0.5, 0.6454], ["Cu", "1a", 0, 0, 0.7293], ["Zn", "1a", 0, 0, 0.29], ["Zn", "1a", 0, 0, 0.5803], ["Zn", "1b", 0, 0.5, 0.4919], ["Zn", "1b", 0, 0.5, 0.7969], ["Zn", "1c", 0.5, 0, 0.1419], ["Zn", "1c", 0.5, 0, 0.8632], ["Zn", "1d", 0.5, 0.5, 0.0306], ["Zn", "1d", 0.5, 0.5, 0.3362]], "relaxed_in": "r²SCAN", "starting_structure": "a calculated one from the Alexandria database"}, "values": {"filled_shells": {"Pt 5d": {"electrons_per_atom": 9.3, "centre_eV": -3.61, "lower_mark_eV": -6.2, "upper_mark_eV": -1.9}, "Cu 3d": {"electrons_per_atom": 9.8, "centre_eV": -3.2, "lower_mark_eV": -4.4, "upper_mark_eV": -2.1}, "Zn 3d": {"electrons_per_atom": 10.0, "centre_eV": -7.69, "lower_mark_eV": -8.3, "upper_mark_eV": -6.9}}, "states_at_the_fermi_level_per_eV_per_atom": 0.23, "mean_states_per_eV_per_atom_in_ranges_from_the_fermi_level": {"−1.5 to 0 eV": 0.29, "−0.3 to 0 eV": 0.23, "0 to 0.3 eV": 0.23, "0 to 1.5 eV": 0.27}, "shares_at_the_fermi_level_percent": {"Pt 5d": 23, "Cu 3d": 2, "Zn 3d": 2, "the rest": 73}, "states_at_the_fermi_level_per_eV_per_atom_of_its_element": {"Pt 5d": 0.17, "Cu 3d": 0.069, "Zn 3d": 0.006}}, "ground_state": {"method": "r²SCAN", "program": "our DFT code", "energy_above_hull_meV_per_atom": 77, "magnetic_order": "none"}, "notes_on_the_results": {"notes": ["Within 1.5 eV of the Fermi level the density of states, per eV and atom and averaged over about 0.1 eV, is highest (0.45) at the lower end of that range. Within 1.5 eV of the Fermi level it is lowest (0.22) at −0.10 eV.", "The rest of the states lies in shells that aren't named, such as most elements' outer s, or in no orbital, as between the atoms. At the Fermi level it is so large that the named shells are a poor description. Most metals' empty p shells aren't projected on, so their neighbours' counts and shares take in part of that weight."]}, "run_times": {"this_property": ["Our DFT code, r²SCAN single point with density of states (13 atoms, 312 k-points, 1,800-point k-mesh for the density of states): 1.7 min on 16 vCPUs (Intel Xeon)."]}}